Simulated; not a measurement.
{"formula": "Pd4Cu5Ag", "space_group": "P4/mmm", "property": "orbital make-up of the electronic states", "method": {"name": "r²SCAN, with Löwdin's projections of the states", "program": "our DFT code", "known_error": "In our tests on 61 crystals, our DFT code and VASP agreed within 0.05 eV on a centre and 1 point on a share nine times in ten, but another choice of orbitals often changes a share by 10 to 60% of itself, and typically moves a centre by 0.1 eV, or by 0.3 for an early metal's d and 0.7 for a metal's p."}, "notes": ["Our DFT code projects the states on free atoms' orbitals, made orthogonal by Löwdin's method, and our own script averages over energy, so counts and shares are approximate.", "A shell's centre is the mean energy of the middle 80% of its filled states, over all its element's atoms, and its marks are the means around their 10% and 90% points. Its count includes its share of the bonds, so a formally empty shell has one too.", "Energies are from the Fermi level, and states are counted down to −12 eV. A shell may have gaps between its marks, so its centre is a mean and needn't be a level. Weight in a distant band can pull a mark far out, and the centre too.", "Densities of states are of both spins, and are converged to about 5%, except beside narrow peaks and in dips. Those at the Fermi level are averaged over about 0.1 eV, so beside a steep edge they take in its tail.", "The rest of the states lies in shells that aren't named, such as most elements' outer s, or in no orbital, as between the atoms. Most metals' empty p shells aren't projected on, so their neighbours' counts and shares take in part of that weight."], "values": {"filled_shells": {"Pd 4d": {"electrons_per_atom": 9.5, "centre_eV": -2.55, "lower_mark_eV": -4.5, "upper_mark_eV": -0.6}, "Cu 3d": {"electrons_per_atom": 9.8, "centre_eV": -2.11, "lower_mark_eV": -3.8, "upper_mark_eV": -0.9}, "Ag 4d": {"electrons_per_atom": 9.8, "centre_eV": -5.06, "lower_mark_eV": -6.1, "upper_mark_eV": -2.9}}, "states_at_the_fermi_level_per_eV_per_atom": 0.26, "mean_states_per_eV_per_atom_in_ranges_from_the_fermi_level": {"−1.5 to 0 eV": 2.05, "−0.3 to 0 eV": 0.54, "0 to 0.3 eV": 0.23, "0 to 1.5 eV": 0.25}, "shares_at_the_fermi_level_percent": {"Pd 4d": 33, "Cu 3d": 29, "Ag 4d": 1, "the rest": 37}, "states_at_the_fermi_level_per_eV_per_atom_of_its_element": {"Pd 4d": 0.21, "Cu 3d": 0.15, "Ag 4d": 0.03}}, "structure": {"cell": {"a": 3.003, "c": 14.894}, "sites": [["Pd", "2g", 0, 0, 0.0988], ["Pd", "2g", 0, 0, 0.2967], ["Cu", "1c", 0.5, 0.5, 0], ["Cu", "2h", 0.5, 0.5, 0.197], ["Cu", "2h", 0.5, 0.5, 0.3932], ["Ag", "1b", 0, 0, 0.5]], "relaxed_in": "r²SCAN", "starting_structure": "a calculated one from the Alexandria database"}, "ground_state": {"method": "r²SCAN", "program": "our DFT code", "energy_above_hull_meV_per_atom": 20, "magnetic_order": "none"}, "notes_on_the_results": {"notes": ["Within 1.5 eV of the Fermi level the density of states, per eV and atom and averaged over about 0.1 eV, is highest (4.23) at −1.40 eV. It stays above half of that from −1.68 to −1.02 eV, which reaches beyond those 1.5 eV. Within 1.5 eV of the Fermi level it is lowest (0.20) at +0.60 eV."]}, "run_times": {"this_property": ["Our DFT code, r²SCAN single point with density of states (10 atoms, 432 k-points, 2,420-point k-mesh for the density of states): 21 s on 16 vCPUs (AMD EPYC)."]}}